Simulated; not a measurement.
{"formula": "Zr5In3", "space_group": "Fmmm", "property": "relaxed structure and formation energy", "method": {"name": "r²SCAN", "program": "dft", "known_error": "On alloys and other crystals with few anions or none in our tests, it missed measured formation enthalpies by 0.05 eV per atom and volumes by 1.5% on average. Its competing phases and elements may have used any of our builds. Put on one zero, their energies agreed within 0.13 meV per atom in nine of ten, but about one magnetic run in fifty ended in another state."}, "notes": ["A learned potential took the relaxation's first steps, and DFT finished it. No distortion of lower symmetry was looked for, except any that an order of spins or orbitals brings, so the crystal may be unstable against one.", "The hull is built from a list of measured and predicted phases of these elements, in the same method. Most of those were relaxed by a learned potential and then loosely by DFT, which in a few left the potential's cell as it was.", "In our tests the cohesive energies of 22 transition metals missed by 0.4 eV per atom on average, and a compound carries its elements' errors in proportion.", "The states at the Fermi level are averaged over about 0.1 eV.", "A label such as Zr1 counts that element's sites, in the structure's order.", "The formation energy is relative to ω-Zr (lower in r²SCAN than its usual form) and tetragonal In."], "caution": "Some of these results are doubtful; see the notes after them.", "values": {"formation_energy_eV_per_atom": -0.309, "energy_above_hull_meV_per_atom": 66, "cohesive_energy_eV_per_atom": 4.76, "band_gap_eV": 0.0, "states_at_fermi_level_per_eV_per_atom": 0.81, "unenhanced_sommerfeld_coefficient_mJ_per_K2_per_mol_of_atoms": 1.9, "density_g_per_cm3": 7.44, "volume_Å3_per_atom": 22.35, "magnetic_order": "antiferromagnetic", "kind_of_order_is_decided_in_this_method": false, "net_moment_μB_per_formula_unit": 0.0, "dimensions_of_bonding": 3, "is_polar": false, "nearest_neighbours_Å": {"Zr–In": 3.07, "Zr–Zr": 3.11}, "neighbours": {"Zr1": "8 Zr at 3.11 Å and 4 In (2 at 3.21 and 2 at 3.28 Å) [cuboctahedron]", "Zr2": "6 In (2 at 3.07, 2 at 3.11 and 2 at 3.15 Å) and 6 Zr at 3.11 to 3.30 Å [cuboctahedron]", "In1": "10 Zr (8 at 3.11 and 2 at 3.28 Å) and 2 In at 3.37 Å [cuboctahedron]", "In2": "9 Zr (4 at 3.07, 4 at 3.15 and 1 at 3.21 Å) and 3 In (2 at 3.28 and 1 at 3.37 Å) [cuboctahedron]"}, "lowest_mixture_of_other_formulas": [{"formula": "ZrIn", "space_group": "P4/mmm", "share_of_atoms": 0.5, "formation_energy_eV_per_atom": -0.434, "structure_is_from": "the Materials Project"}, {"formula": "Zr3In", "space_group": "Pm-3m", "share_of_atoms": 0.5, "formation_energy_eV_per_atom": -0.298, "structure_is_from": "the Materials Project"}], "energy_above_that_mixture_meV_per_atom": 57}, "structure": {"cell": {"a": 6.558, "b": 8.284, "c": 13.163}, "sites": [["Zr", "4a", 0, 0, 0], ["Zr", "16j", 0.25, 0.25, 0.1248], ["In", "4b", 0, 0, 0.5], ["In", "8i", 0, 0, 0.2442]], "relaxed_in": "r²SCAN", "before_relaxation": {"source": "a calculated one from the Alexandria database", "space_group": "Fmmm", "cell": {"a": 6.477, "b": 8.603, "c": 12.915}, "sites": [["Zr", "4a", 0, 0, 0], ["Zr", "16j", 0.25, 0.25, 0.1236], ["In", "4b", 0, 0, 0.5], ["In", "8i", 0, 0, 0.2459]]}}, "notes_on_the_results": {"notes": ["The crystal lies 66 meV per atom above another structure of this formula, one built by analogy with a form of Zr₅Al₃, in space group I4/mcm. That structure has a formation energy of −0.375 eV per atom and 22.8 Å³ per atom, and is listed with 16 atoms in its primitive cell. On its own mesh of k-points, that structure's gap is zero in r²SCAN.", "The magnetic order is undecided, since the lowest states are too close to rank with confidence. DFT often gives a metal weak moments that the real one lacks, so this one's may not be real."]}, "run_times": {"relaxation_and_ground_state": ["The learned potential PET-MAD, first guess at the structure, which DFT may not use (8 atoms): 9 s on 4 vCPUs (AMD EPYC).", "r²SCAN single point, 6 runs (8 atoms): from 6 s (189 k-points, light settings) to 18 s (256 k-points, spin-polarised, light settings) on 4 vCPUs, summing to 80 s.", "r²SCAN single point, 8 runs (spin-polarised): from 7 s (8 atoms, 384 k-points, light settings) to 2.9 min (32 atoms, 96 k-points, light settings) on 16 vCPUs, summing to 6.5 min.", "r²SCAN relaxation (8 atoms, 192 k-points, spin-polarised, 6 steps): 21 s on 16 vCPUs (Intel Xeon).", "r²SCAN single point (16 atoms, 96 k-points, spin-polarised, light settings): 48 s on 16 vCPUs (Intel Xeon).", "r²SCAN single point with band energies (16 atoms, 256 k-points, bands at 364 k-points, spin-polarised): 3.4 min on 16 vCPUs (Intel Xeon).", "Together these used 3.1 vCPU-hours."]}}